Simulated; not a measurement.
{"formula": "La2Ir4AuGe3", "space_group": "P-4m2", "property": "Bader charges", "method": {"name": "r²SCAN, with Bader's analysis of the density", "program": "our DFT code", "known_error": "In our tests on over 100 crystals, our DFT code's and VASP's mean charges of an element differed by 0.01 e in the median, and by about 0.3 e at most, in perchlorates, where our DFT code's match a calculation with all the electrons."}, "notes": ["Sites are numbered by element in the order of the structure's list, and are given only where an element's atoms differ by 0.05 e or more.", "A Bader charge is not an oxidation state: in a salt it's usually smaller, and in an alloy it also counts how the atoms share the space.", "Our own script averages the atoms' charges, and gives any maximum of the density on a bond between two like atoms of a non-metal or metalloid to those atoms.", "Electrons between the atoms, as in an electride, count as an atom's unless the density has a maximum there.", "The values leave out spin–orbit coupling."], "structure": {"cell": {"a": 4.249, "c": 10.599}, "sites": [["La", "2g", 0, 0.5, 0.2525], ["Ir", "1a", 0, 0, 0], ["Ir", "1b", 0.5, 0.5, 0], ["Ir", "2g", 0, 0.5, 0.6478], ["Au", "1c", 0.5, 0.5, 0.5], ["Ge", "1d", 0, 0, 0.5], ["Ge", "2g", 0, 0.5, 0.8766]], "relaxed_in": "r²SCAN", "starting_structure": "a calculated one from the Alexandria database"}, "values": {"mean_charges_e": {"La": 1.67, "Ir": -0.95, "Au": -0.46, "Ge": 0.3}, "charges_of_unlike_sites_e": {"Ir1": -0.86, "Ir2": -0.85, "Ir3": -1.04, "Ge1": 0.24, "Ge2": 0.33}, "mean_basin_volumes_Å3": {"La": 20.2, "Ir": 21.8, "Au": 19.7, "Ge": 14.8}}, "ground_state": {"method": "r²SCAN", "program": "our DFT code", "energy_above_hull_meV_per_atom": 81, "magnetic_order": "none"}, "run_times": {"this_property": ["Our DFT code, r²SCAN single point with Bader charges (10 atoms, 432 k-points): 43 s on 4 vCPUs (AMD EPYC)."]}}